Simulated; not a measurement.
{"series": "Responses to fields and strains: Hf0.5Zr0.5O2 with 2 Mg on cation sites and 2 anion vacancies, in a cell of 32 formula units, as a (111) film", "what_changes": "the strain", "about": "These values are gathered from the members' own records, and the series may have further members that aren't given here. A pair of members is compared in the methods that have both. The methods disagree on it if two put it in opposite orders, each by more than any stated margin, and it's otherwise too close to tell if one is within that margin. Signs are counted likewise. A percentage is null where the mean size is within the margin. Agreement between methods doesn't show that they're right.", "quantities": [{"quantity": "the polar phase's static permittivity normal to the film", "methods_and_checks": ["DFT, for one domain at 0 K, from structures that the learned potential PET-MAD proposed. Each functional has its own relaxations. Against measurements, the static permittivity of stress-free cells in r²SCAN+rVV10 had errors of −31 to +145% (8 values) in HfO2 and its alloys and −11 to +27% (6 values) in ZrO2 and its alloys."], "members": [{"member": "-2%", "r²SCAN+rVV10": 24.8, "r²SCAN": 25.3, "PBEsol": 26.2, "LDA": 25.1}, {"member": "0%", "r²SCAN+rVV10": 23.7, "r²SCAN": 24.0, "PBEsol": 24.8, "LDA": 24.2}, {"member": "2%", "r²SCAN+rVV10": 26.2, "r²SCAN": 26.7, "PBEsol": 27.2, "LDA": 26.6}], "agreement": {"margin": 0.3, "all methods": {"on_each_member's_sign": {"agree": 3, "disagree": 0}, "on_each_pair's_order": {"agree": 3, "disagree": 0}}, "r²SCAN against r²SCAN+rVV10": {"on_each_member's_sign": {"agree": 3, "disagree": 0}, "on_each_pair's_order": {"agree": 3, "disagree": 0}, "mean_difference": 0.433, "mean_absolute_difference_as_percent_of_the_mean_size": 1.7, "mean_absolute_difference_in_changes_between_members_as_percent_of_their_mean_size": 8.0}, "PBEsol against r²SCAN+rVV10": {"on_each_member's_sign": {"agree": 3, "disagree": 0}, "on_each_pair's_order": {"agree": 3, "disagree": 0}, "mean_difference": 1.17, "mean_absolute_difference_as_percent_of_the_mean_size": 4.7, "mean_absolute_difference_in_changes_between_members_as_percent_of_their_mean_size": 16.0}, "LDA against r²SCAN+rVV10": {"on_each_member's_sign": {"agree": 3, "disagree": 0}, "on_each_pair's_order": {"agree": 3, "disagree": 0}, "mean_difference": 0.4, "mean_absolute_difference_as_percent_of_the_mean_size": 1.6, "mean_absolute_difference_in_changes_between_members_as_percent_of_their_mean_size": 8.0}}}, {"quantity": "the polar phase's e33, in C/m²", "methods_and_checks": ["DFT, for one domain at 0 K, from structures that the learned potential PET-MAD proposed. Each functional has its own relaxations. Signs are for an axis along the polarisation, as counted from the fluorite structure. This quantity wasn't checked against measurements in HfO2 or ZrO2."], "members": [{"member": "-2%", "r²SCAN": -1.08, "PBEsol": -1.2, "LDA": -1.39}, {"member": "0%", "r²SCAN": -0.82, "PBEsol": -0.89, "LDA": -0.99}, {"member": "2%", "r²SCAN": -0.71, "PBEsol": -0.67, "LDA": -0.64}]}, {"quantity": "the polar phase's d33 with its plane clamped, in pm/V", "methods_and_checks": ["DFT, for one domain at 0 K, from structures that the learned potential PET-MAD proposed. Each functional has its own relaxations. Signs are for an axis along the polarisation, as counted from the fluorite structure. This quantity wasn't checked against measurements in HfO2 or ZrO2."], "members": [{"member": "-2%", "r²SCAN": -3.99, "PBEsol": -3.6, "LDA": -2.94}, {"member": "0%", "r²SCAN": -0.93, "PBEsol": -0.6, "LDA": 0.48}, {"member": "2%", "r²SCAN": 3.65, "PBEsol": 3.9, "LDA": 4.48}]}, {"quantity": "the tetragonal phase's static permittivity normal to the film, with its fourfold axis at about 55° to the film's normal", "methods_and_checks": ["DFT, for one domain at 0 K, from structures that the learned potential PET-MAD proposed. Each functional has its own relaxations. Against measurements, the static permittivity of stress-free cells in r²SCAN+rVV10 had errors of −31 to +145% (8 values) in HfO2 and its alloys and −11 to +27% (6 values) in ZrO2 and its alloys."], "members": [{"member": "-2%", "note": "In every method the tetragonal cell has distorted with the cell's own period, and only 40 to 67% of the Hf and Zr that could have eight bonds keep them. That can halve its permittivity.", "r²SCAN+rVV10": 28.3, "r²SCAN": 29.1, "PBEsol": 28.6, "LDA": 29.5}, {"member": "0%", "note": "In every method the tetragonal cell has distorted with the cell's own period, and only 53 to 71% of the Hf and Zr that could have eight bonds keep them. That can halve its permittivity.", "r²SCAN+rVV10": 31.1, "r²SCAN": 33.8, "PBEsol": 33.7, "LDA": 29.4}, {"member": "2%", "note": "In every method the tetragonal cell has distorted with the cell's own period, and only 40% of the Hf and Zr that could have eight bonds keep them. That can halve its permittivity.", "r²SCAN+rVV10": 23.5, "r²SCAN": 24.7, "PBEsol": 25.0, "LDA": 23.1}], "agreement": {"margin": 0.3, "all methods": {"on_each_member's_sign": {"agree": 3, "disagree": 0}, "on_each_pair's_order": {"agree": 2, "disagree": 0, "too_close_to_tell": 1}}, "r²SCAN against r²SCAN+rVV10": {"on_each_member's_sign": {"agree": 3, "disagree": 0}, "on_each_pair's_order": {"agree": 3, "disagree": 0}, "mean_difference": 1.57, "mean_absolute_difference_as_percent_of_the_mean_size": 5.7, "mean_absolute_difference_in_changes_between_members_as_percent_of_their_mean_size": 25.0}, "PBEsol against r²SCAN+rVV10": {"on_each_member's_sign": {"agree": 3, "disagree": 0}, "on_each_pair's_order": {"agree": 3, "disagree": 0}, "mean_difference": 1.47, "mean_absolute_difference_as_percent_of_the_mean_size": 5.3, "mean_absolute_difference_in_changes_between_members_as_percent_of_their_mean_size": 30.3}, "LDA against r²SCAN+rVV10": {"on_each_member's_sign": {"agree": 3, "disagree": 0}, "on_each_pair's_order": {"agree": 2, "disagree": 0, "too_close_to_tell": 1}, "mean_difference": -0.3, "mean_absolute_difference_as_percent_of_the_mean_size": 4.0, "mean_absolute_difference_in_changes_between_members_as_percent_of_their_mean_size": 38.2}}}, {"quantity": "the monoclinic phase's static permittivity normal to the film, with its long axis (when stress-free) at about 55° to the film's normal, its twofold axis at about 55° to the film's normal and the normal within its acute angle", "methods_and_checks": ["DFT, for one domain at 0 K, from structures that the learned potential PET-MAD proposed. Each functional has its own relaxations. Against measurements, the static permittivity of stress-free cells in r²SCAN+rVV10 had errors of −31 to +145% (8 values) in HfO2 and its alloys and −11 to +27% (6 values) in ZrO2 and its alloys."], "members": [{"member": "-2%", "note": "In every method the monoclinic cell lies 37 to 43% of the way from the pure phase to the tetragonal phase, so its permittivity can be far from an undistorted one's.", "r²SCAN+rVV10": 21.1, "r²SCAN": 20.8, "PBEsol": 21.6}, {"member": "0%", "note": "In every method the monoclinic cell lies 35 to 43% of the way from the pure phase to the tetragonal phase, so its permittivity can be far from an undistorted one's.", "r²SCAN+rVV10": 24.9, "r²SCAN": 22.4, "PBEsol": 23.7}], "agreement": {"margin": 0.2, "all methods": {"on_each_member's_sign": {"agree": 2, "disagree": 0}, "on_each_pair's_order": {"agree": 1, "disagree": 0}}, "r²SCAN against r²SCAN+rVV10": {"on_each_member's_sign": {"agree": 2, "disagree": 0}, "on_each_pair's_order": {"agree": 1, "disagree": 0}, "mean_difference": -1.4, "mean_absolute_difference_as_percent_of_the_mean_size": 6.1, "mean_absolute_difference_in_changes_between_members_as_percent_of_their_mean_size": 57.9}, "PBEsol against r²SCAN+rVV10": {"on_each_member's_sign": {"agree": 2, "disagree": 0}, "on_each_pair's_order": {"agree": 1, "disagree": 0}, "mean_difference": -0.35, "mean_absolute_difference_as_percent_of_the_mean_size": 3.7, "mean_absolute_difference_in_changes_between_members_as_percent_of_their_mean_size": 44.7}}}]}